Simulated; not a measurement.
{"formula": "Na2SrMnCl6", "space_group": "R3", "property": "magnetic ground state among collinear orders", "method": {"name": "r²SCAN+U+rVV10 (U = 1.7 eV on Mn)", "program": "dft", "known_error": "On oxides and halides with a U in our tests, it told rightly whether a magnet has a net moment or is an antiferromagnet in 158 of 184, missed measured ordered moments by 0.3 μB on average, and gave an order to 10 of 11 that really have none. Its competing phases and elements may have used any of our builds. Put on one zero, their energies agreed within 0.13 meV per atom in nine of ten, but about one magnetic run in fifty ended in another state."}, "notes": ["The moments are spins alone, and a site's is that within a sphere whose radius is about 0.4 of its atom's shortest bond.", "In our tests on five chlorides and bromides, the gap in r²SCAN with a U was up to 1.5 eV too narrow."], "caution": "Some of these results are doubtful; see the notes after them.", "structure": {"cell": {"a": 6.886, "c": 18.507}, "sites": [["Na", "3a", 0, 0, 0], ["Na", "3a", 0, 0, 0.4933], ["Sr", "3a", 0, 0, 0.1989], ["Mn", "3a", 0, 0, 0.6928], ["Cl", "9b", 0.0047, 0.3638, 0.4298], ["Cl", "9b", 0.0401, 0.6588, 0.2704]], "relaxed_in": "r²SCAN+U+rVV10 (U = 1.7 eV on Mn)", "starting_structure": "a calculated one from the Alexandria database"}, "values": {"magnetic_order": "ferromagnetic", "kind_of_order_is_decided_in_this_method": false, "net_moment_μB_per_formula_unit": 5.0, "magnetisation_T": 0.23, "site_moments_μB": {"Mn": 4.51}, "list_of_orders": [{"order": "spins opposed in none of the Mn–Mn pairs at 6.89 Å and all at 7.34 Å", "energy_meV_per_magnetic_atom": -0.1}, {"order": "spins opposed in 2/3 of the Mn–Mn pairs at 6.89 Å and 1/3 at 7.34 Å", "energy_meV_per_magnetic_atom": -0.1}, {"order": "spins opposed in 2/3 of the Mn–Mn pairs at 6.89 Å and 2/3 at 7.34 Å", "energy_meV_per_magnetic_atom": 0.0}, {"order": "parallel spins", "energy_meV_per_magnetic_atom": 0}]}, "ground_state": {"method": "r²SCAN+U+rVV10", "program": "dft", "energy_above_hull_meV_per_atom": 46}, "notes_on_the_results": {"notes": ["By their coarse meshes of k-points, the list's energies can be several meV off.", "The lowest orders that were compared lie within 1 meV per magnetic atom of each other, so in this method the crystal would order only below about 10 K, if at all, unless other pairs of spins couple more strongly.", "The magnetic order is undecided, since the lowest states are too close to rank with confidence. One of them has opposed spins and no net moment, and the values are for another.", "No state is clearly lower than this one, of those found from four collinear starts. The list's distances and energies, per Mn, are from rougher runs with fewer k-points, on the structure relaxed from parallel spins. With the full k-points, and relaxed only where that promised a gain, the best other state lies 0.1 meV per Mn lower. That is so slight that parallel spins are shown by convention. The gap depends on the order: in r²SCAN+U+rVV10 and on the same k-points, another state, with opposed spins and no net moment, has a gap that is 0.12 eV wider."]}}